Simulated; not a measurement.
{"formula": "Zr5GeSb3", "space_group": "P6_3/mcm", "property": "electron–phonon coupling and superconductivity", "method": {"name": "Harmonic phonons and their coupling to the electrons by linear response in PBEsol, with spin–orbit coupling, and then the isotropic Eliashberg equations, with an assumed μ* of 0.13, the conventional value (arXiv:cond-mat/9604124), which we take at the phonons' root mean square energy", "program": "dft", "known_error": "In our tests on 11 heavy superconductors it gave 0.4 to 3.4 times the measured transition temperatures, and typically 0.8 times."}, "notes": ["The mesh of phonons stands for a supercell 12 Å wide. The electrons' smearing of 0.4 eV, with which the phonons were calculated, can hide a weak charge-density wave. For the sums over the Fermi surface, the phonons and their coupling were interpolated onto a much denser mesh.", "A transition temperature of zero means that none was found down to 0.1 K.", "Our own script gets the gap at 0 K, which is Δ and not 2Δ, from the isotropic transition by Mitrović's fit, the coherence length from that gap, and the penetration depth from λ and the plasma energy, as means over directions for a crystal without defects.", "It's in PBEsol since we don't run r²SCAN's linear response with spin–orbit coupling."], "caution": "Some of these results are doubtful; see the notes after them.", "values": {"electron_phonon_coupling_lambda": 0.37, "lambda_by_the_element_that_moves": {"Zr": 0.21, "Ge": 0.03, "Sb": 0.13}, "three_lowest_branches_share_of_lambda_percent": 7, "most_strongly_coupled_share_of_the_zone_that_gives_half_of_lambda_percent": 46, "superconducting_temperature_K": 0.17, "superconducting_temperature_at_other_mu_star_K": {"0.10": 0.48, "0.16": 0}, "superconducting_temperature_anisotropic_K": 0.22, "superconducting_temperature_by_mcmillans_formula_K": 0.19, "superconducting_temperature_by_allen_and_dynes_formula_K": 0.19, "superconducting_gap_meV": 0.026, "london_penetration_depth_nm": 91, "coherence_length_nm": 1900, "sommerfeld_coefficient_with_phonon_enhancement_mJ_per_K2_per_mol_of_formula_units": 15, "states_of_both_spins_at_fermi_level_per_eV_per_atom": 0.51, "plasma_energy_eV": 2.5, "root_mean_square_fermi_speed_1e6_m_per_s": 0.31, "coupling_weighted_logarithmic_mean_phonon_energy_meV": 17, "coupling_weighted_root_mean_square_phonon_energy_meV": 19, "lambda_times_mean_square_phonon_energy_meV2": 130, "phonon_energy_below_which_half_of_lambda_lies_meV": 18, "highest_phonon_energy_meV": 34}, "structure": {"cell": {"a": 8.666, "c": 5.867}, "sites": [["Zr", "4d", "1/3", "2/3", 0], ["Zr", "6g", 0.2643, 0, 0.25], ["Ge", "2b", 0, 0, 0], ["Sb", "6g", 0.6057, 0, 0.25]], "relaxed_in": "r²SCAN", "starting_structure": "a calculated one from the Materials Project"}, "ground_state": {"method": "r²SCAN", "program": "dft", "energy_above_hull_meV_per_atom": 0, "magnetic_order": "none"}, "notes_on_the_results": {"notes": ["The values aren't for the structure given, but for the one to which it relaxes again in PBEsol without spin–orbit coupling, where its volume is 3.1% smaller.", "The anisotropic transition temperature is from equations that let the gap vary over the Fermi surface, and follow the density of states away from the Fermi level. At a quarter of that temperature, the middle 90% of the states at the Fermi level have gaps of 0.026 to 0.040 meV, a spread of 44% of their mean. With a transition under 1 K, that spread is unsure, and isn't among the values.", "With an eighth of the points on the mesh for the Fermi surface, λ comes out 2% higher, and the transition within 0.1 K. The density of states on the mesh for the Fermi surface is 3% above the converged one, so λ is probably about as much too high. The figure that is given for the states at the Fermi level is the converged one, and not the mesh's. The phonons' own mesh wasn't refined."]}, "run_times": {"this_property": ["PBEsol single point, 2 runs (18 atoms): 9 s (36 k-points) and 27 s (324 k-points) on 4 vCPUs (AMD EPYC).", "PBEsol relaxation (18 atoms, 175 k-points, 6 steps): 12 s on 16 vCPUs (Intel Xeon).", "PBEsol+SOC DFPT electron–phonon coupling with its ground state, Boltzmann resistivity and Eliashberg equations (18 atoms, 6×6×6 k-mesh, 2×2×2 q-mesh, 14×14×14 fine k- and q-mesh): 84 min on 60 vCPUs (Intel Xeon).", "Together these used 84 vCPU-hours."]}}